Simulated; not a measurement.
{"formula": "MgZnRhO4", "space_group": "Imma", "property": "surface energy and work function", "of": {"face": "(1 1 0)", "terminations": ["Zn, with MgRhO4 at 1.06 Å beneath it as cut", "MgRhO4, with Zn at 1.06 Å beneath it as cut"]}, "method": {"name": "r²SCAN on a slab", "program": "dft", "known_error": "In our r²SCAN tests on four faces of Fe and Ni, work functions were 0.25 to 1.0 eV too low, and Fe's mean surface energy matched measurement; other magnets' are untested."}, "notes": ["The slab was started in the crystal's magnetic order, and no other was tried at the face.", "The surface stress is rough: in our test on one face of a metal, it went from 0.8 to 1.9 N/m with the mesh and the thickness.", "The moments are sizes, for each element's outermost atoms, however deep those lie. Each is within a sphere whose radius is about 0.4 of its atom's shortest bond, so a change in that bond at the face changes the value by that alone.", "The slab's two sides differ, so its energy and stress are their means, and any pair of numbers is in the order of the terminations.", "The slab is bare and stoichiometric. A learned potential (PET-OMat) chose its cut and starting positions, from which r²SCAN relaxed it, with its middle held. A reconstruction may have been missed, and no other thickness was tried.", "The remaining notes are on the crystal's structure and ground state.", "Without a U, r²SCAN can turn an insulating oxide or halide with moments into a metal.", "r²SCAN can give a metal moments that are too large, or that the real one lacks, and can choose the wrong order."], "caution": "Some of these results are doubtful; see the notes after them.", "structure": {"cell": {"a": 5.886, "b": 6.082, "c": 8.403}, "sites": [["Mg", "4c", 0.25, 0.25, 0.25], ["Zn", "4e", 0, 0.25, 0.6413], ["Rh", "4a", 0, 0, 0], ["O", "8h", 0, 0.0172, 0.2339], ["O", "8i", 0.2278, 0.25, 0.0025]], "relaxed_in": "r²SCAN", "starting_structure": "a calculated one from the Alexandria database", "slab": {"atoms": 42, "thickness_A": 12.7, "surface_cell": {"a": 5.96, "b": 5.96, "gamma": 89.6}}}, "values": {"mean_surface_energy_J_per_m2": 1.46, "work_function_eV": [4.6, 5.52], "mean_tensile_surface_stress_averaged_over_directions_N_per_m": 0.0, "outer_atoms_move_out_from_slab_middle_A": [{"Zn": -0.84}, {"O": {"least": -0.1, "greatest": 0.07}, "Mg": -0.07, "Rh": -0.11}], "moment_within_spheres_of_topmost_atoms_μB": [{"Rh": 0.38}, {"Rh": 0.81}], "their_moment_within_spheres_in_the_crystal_μB": [{"Rh": 0.51}, {"Rh": 0.51}]}, "ground_state": {"method": "r²SCAN", "program": "dft", "energy_above_hull_meV_per_atom": 15, "magnetic_order": "antiferromagnetic", "kind_of_order_is_decided_in_this_method": false}, "notes_on_the_results": {"notes": ["Relaxing moves Zn atoms by up to 1.2 Å, so the values are of a face that has rearranged, and may no longer end as it was cut.", "The cut breaks 5.6 Mg–O (2.05 Å), 5.6 Rh–O (2.03 Å) and 5.6 Zn–O (1.93 to 2.01 Å) bonds per nm², for the two new faces together.", "Another cut of this face gives 1.44 J/m².", "The remaining notes are on the crystal's structure and ground state.", "The magnetic order is undecided, since the lowest states are too close to rank with confidence.", "The ground state leaves out spin–orbit coupling, which is strong on Rh, and can change or remove the moments, and with them the order and any gap."]}, "run_times": {"this_property": ["The learned potential PET-OMat, first guess at the structure, which DFT may not use (14 atoms): 10 s on 4 vCPUs (AMD EPYC).", "The learned potential PET-OMat, screening and relaxations of candidate slabs, 3 runs (at most 96 atoms): from 3.8 min (1 face) to 6.6 min (12 faces) on 16 vCPUs (AMD EPYC), summing to 15 min.", "r²SCAN relaxation in a fixed cell, 7 runs (spin-polarised, cell with vacuum): from 1.7 min (42 atoms, 49 k-points, 6 steps) to 11 min (84 atoms, 25 k-points, 9 steps) on 16 vCPUs, summing to 38 min.", "r²SCAN single point, 14 runs (spin-polarised): from 48 s (14 atoms, 1,400 k-points) to 9.5 min (84 atoms, 60 k-points, cell with vacuum) on 16 vCPUs, summing to 49 min.", "r²SCAN single point with band energies (84 atoms, 49 k-points, bands at 20 k-points, spin-polarised, cell with vacuum): 22 min on 16 vCPUs (Intel Xeon).", "Together these used 33 vCPU-hours.", "These runs were for 7 cuts of its faces together."]}}